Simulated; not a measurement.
{"title": "The residual resistivity of Al4Ca (space group I4/mmm) with vacancies on sites of Ca, 6.0 for each 100 of all its sites, which is 30% of its Ca sites", "composition, at.%": {"Ca": 14.9, "Al": 85.1}, "the perfect crystal": "Al4Ca (space group I4/mmm), I4/mmm (139)", "series": ["The residual resistivity of Al4Ca (space group I4/mmm) with vacancies on sites of Ca", "The residual resistivity of Al4Ca (space group I4/mmm) with defects, about 6 for each 100 of all the crystal's sites", "The residual resistivity of aluminides with vacancies on sites of the other element, about 6 for each 100 of all the crystal's sites"], "method": "The Kubo–Greenwood formula, summed by our own script on the levels and velocities of plane-wave PAW DFT in VASP 6.6.1, in r²SCAN, PBEsol and LDA, all on structures that PBEsol relaxed at 400 eV on 2×2×2 k-points. Each method has one self-consistent run on each cell, on 8 other inequivalent k-points, at 400 eV, with a Gaussian smearing of 0.1 eV and the PBE PAW datasets Al and Ca_sv. The runs have no spin, and no moments were tried. A periodic cell conducts perfectly by itself, so each one's conductivity, as a mean over directions, was summed with an added scattering rate η of 0.1 to 0.5 eV (a Lorentzian's half width), and fitted to 1/(ρ + aη) + cη. The result is the cells' mean ρ, and the extrapolation is our own. The atoms are at rest, so it leaves out phonons, as well as grain boundaries, surfaces, spin–orbit coupling and localisation beyond the cell.", "structures found by": "Three supercells of different shapes each had 40 Ca and 160 Al sites. In each, 12 random Ca atoms were taken out. Each cell was shaken and relaxed on the learned potential PET-MAD, and PBEsol then relaxed its atoms and its cell. The disorder is frozen in, and wasn't annealed. We didn't calculate whether the crystal would hold so much, or would hold it in this form, so a real film may instead have other defects, clusters or a second phase.", "our tests": "We compared about 680 of our results with about 3 defects for each 100 sites, in PBEsol, with the dilute limit by another method and program, which they needn't match exactly. In hosts with ample carriers, about 530 defects with no spin gave a median of 0.99 times that limit, with four fifths between 0.78 and 1.22 times, and all between 0.3 and 2.5. Another 70 weak scatterers, whose limit is under 5 µΩ·cm, gave 0.8 to 2.3 times, and 34 that were run with spin 0.2 to 1.9. In semimetals and other hosts with few carriers, 46 gave 0.1 to 3.3 times. That leaves out the cases that we call unresolved and ten whose guests lay in another place, and no larger amount was compared. The functionals share these errors, so their spread is no bound on them.", "lab check": "This method narrowly passed its lab check on crystals. r²SCAN (or PBEsol, for three with moments) was off by a factor of 1.32 on average, where our limit for passing is 1.35, against the measured residual resistivities of 21 crystals with 2 to 26% of vacancies or solutes. It gave 0.6 to 1.3 times the measured value, but 3.5 times for one nitride whose perfect crystal is unstable. It put in the right order all ten pairs that differ only in amount, and whose measured values differ by over 20%. None had interstitials or exchanged atoms, and none was of NiAl, TiN, Ru, Mo, Rh or Ir.", "doubts": ["The perfect crystal should give zero, but gives 4.0 µΩ·cm in r²SCAN, 4.3 µΩ·cm in PBEsol and 4.3 µΩ·cm in LDA, as the fit can take low transitions between a crystal's own bands for scattering. This value may be too high by about as much.", "Some of these results are doubtful; see the notes after them."], "the methods' range, as % of their mean": 7, "each element's rough share of the states at the Fermi level within the atoms' spheres, in r²SCAN, %": {"Ca": 21, "Al": 79}, "the first cell": {"vectors, Å": [[-0.005, 8.448, -11.547], [0.006, -12.678, -11.552], [-16.626, 0.009, -0.001]], "atoms, Å": [["Al", -14.51, -4.25, -14.34], ["Al", -14.61, -6.43, -12.8], ["Al", -14.62, -6.45, -10.26], ["Al", -12.5, -6.32, -14.42], ["Al", -12.49, -6.4, -8.69], ["Al", -12.32, -0.05, -18.6], ["Al", -12.3, -0.01, -16.05], ["Al", -10.4, -8.51, -8.82], ["Al", -10.41, -4.19, -14.35], ["Al", -10.39, -6.36, -12.85], ["Al", -10.39, -6.36, -10.3], ["Al", -8.29, -6.34, -14.47], ["Al", -8.27, -6.35, -8.71], ["Al", -8.46, 0.01, -18.61], ["Al", -8.5, 0.04, -16.08], ["Al", -6.23, -8.46, -8.57], ["Al", -6.26, -4.23, -14.4], ["Al", -6.16, -6.41, -12.84], ["Al", -6.14, -6.43, -10.28], ["Al", -4.14, -6.4, -14.54], ["Al", -4.13, -6.33, -8.62], ["Al", -4.1, 0.05, -18.53], ["Al", -4.12, 0.07, -15.99], ["Al", -2.06, -8.48, -8.58], ["Al", -2.07, -4.31, -14.4], ["Al", -2.11, -6.56, -12.85], ["Al", -2.11, -6.55, -10.32], ["Al", -0.02, -6.39, -14.43], ["Al", -0.04, -6.36, -8.65], ["Al", -0.02, 0.07, -18.52], ["Al", -0.01, 0.08, -15.98], ["Al", -14.52, -8.51, -8.58], ["Al", -14.48, 0.04, -14.41], ["Al", -14.53, -2.1, -12.81], ["Al", -14.56, -2.14, -10.26], ["Al", -12.43, -2.1, -14.41], ["Al", -14.56, 4.25, -14.53], ["Al", -14.44, 2.22, -12.82], ["Al", -14.47, 2.19, -10.27], ["Al", -12.44, 2.11, -14.48], ["Al", -12.46, -2.15, -8.65], ["Al", -12.41, -4.31, -7.1], ["Al", -12.4, -4.28, -4.55], ["Al", -10.37, -4.24, -8.74], ["Al", -10.38, 0.04, -14.28], ["Al", -10.32, -2.07, -12.76], ["Al", -10.31, -2.06, -10.23], ["Al", -8.34, -2.07, -14.47], ["Al", -10.4, 4.24, -14.41], ["Al", -10.43, 2.18, -12.77], ["Al", -10.42, 2.18, -10.24], ["Al", -8.36, 2.11, -14.44], ["Al", -8.28, -2.12, -8.56], ["Al", -8.33, -4.3, -7.06], ["Al", -8.34, -4.28, -4.5], ["Al", -6.18, -4.25, -8.67], ["Al", -6.3, 0.02, -14.49], ["Al", -6.31, -2.05, -12.83], ["Al", -6.28, -2.1, -10.28], ["Al", -4.2, -2.11, -14.45], ["Al", -6.2, 4.28, -14.43], ["Al", -6.31, 2.1, -12.84], ["Al", -6.32, 2.07, -10.31], ["Al", -4.18, 2.18, -14.4], ["Al", -4.16, -2.14, -8.69], ["Al", -3.99, -4.22, -7.05], ["Al", -4.01, -4.19, -4.49], ["Al", -2.09, -4.31, -8.86], ["Al", -2.07, 0.03, -14.36], ["Al", -2.07, -2.14, -12.87], ["Al", -2.09, -2.14, -10.33], ["Al", -16.59, -2.12, -14.47], ["Al", -2.08, 4.29, -14.28], ["Al", -2.08, 2.14, -12.79], ["Al", -2.09, 2.13, -10.25], ["Al", -16.59, 2.16, -14.37], ["Al", -0.03, -2.18, -8.68], ["Al", -0.17, -4.27, -7.06], ["Al", -0.15, -4.24, -4.51], ["Al", -14.59, -4.28, -8.65], ["Al", -14.61, -0.01, -2.93], ["Al", -14.54, 6.33, -12.86], ["Al", -14.52, 6.38, -10.32], ["Al", -12.47, -2.15, -2.96], ["Al", -12.46, 2.17, -8.57], ["Al", -12.47, -0.01, -7.07], ["Al", -12.5, -0.01, -4.52], ["Al", -10.35, 0.04, -8.65], ["Al", -10.38, -0.04, -2.96], ["Al", -10.4, 6.35, -12.84], ["Al", -10.43, 6.35, -10.29], ["Al", -8.31, -2.11, -2.95], ["Al", -8.34, 2.14, -8.65], ["Al", -8.23, 0.07, -7.04], ["Al", -8.23, 0.05, -4.52], ["Al", -6.21, -0.01, -8.7], ["Al", -6.18, 0.04, -2.89], ["Al", -6.28, 6.44, -12.82], ["Al", -6.32, 6.46, -10.26], ["Al", -4.13, -2.09, -2.85], ["Al", -4.21, 2.09, -8.69], ["Al", -4.15, -0.02, -7.07], ["Al", -4.11, -0.01, -4.52], ["Al", -2.11, -0.03, -8.75], ["Al", -2.08, 0.06, -2.84], ["Al", -2.01, 6.46, -12.77], ["Al", -2.03, 6.45, -10.23], ["Al", -16.62, -2.12, -2.91], ["Al", -16.61, 2.11, -8.65], ["Al", -0.07, -0.09, -7.11], ["Al", -0.11, -0.11, -4.57], ["Al", -14.56, 0.02, -8.71], ["Al", -14.58, -8.5, -14.4], ["Al", -14.74, -10.6, -12.84], ["Al", -14.71, -10.56, -10.28], ["Al", -12.53, 2.11, -2.88], ["Al", -12.48, -6.3, -20.19], ["Al", -12.55, 4.32, -7.0], ["Al", -12.54, -8.41, -16.02], ["Al", -10.42, 4.28, -8.62], ["Al", -12.49, -2.12, -20.28], ["Al", -12.47, -4.19, -18.57], ["Al", -12.47, -4.2, -16.02], ["Al", -10.42, -4.24, -20.22], ["Al", -10.4, -8.48, -14.45], ["Al", -10.35, -10.65, -12.88], ["Al", -10.34, -10.67, -10.33], ["Al", -8.27, 2.1, -2.88], ["Al", -8.36, -6.3, -20.14], ["Al", -8.27, 4.21, -7.04], ["Al", -8.24, -8.51, -16.04], ["Al", -6.26, 4.26, -8.78], ["Al", -8.3, -2.09, -20.21], ["Al", -8.4, -4.14, -18.57], ["Al", -8.38, -4.16, -16.02], ["Al", -6.27, -4.18, -20.16], ["Al", -6.21, -8.49, -14.4], ["Al", -6.18, -10.57, -12.79], ["Al", -6.19, -10.52, -10.25], ["Al", -4.11, 2.09, -2.88], ["Al", -4.17, -6.32, -20.2], ["Al", -4.25, 4.18, -7.1], ["Al", -4.25, -8.56, -16.12], ["Al", -2.1, 4.27, -8.67], ["Al", -4.1, -2.05, -20.18], ["Al", -4.15, -4.18, -18.59], ["Al", -4.16, -4.23, -16.03], ["Al", -2.03, -4.14, -20.17], ["Al", -2.09, -8.5, -14.6], ["Al", -1.97, -10.45, -12.82], ["Al", -1.94, -10.46, -10.27], ["Al", -0.04, 2.08, -3.08], ["Al", -16.58, -6.29, -20.21], ["Al", -16.57, 4.3, -7.1], ["Al", -16.56, -8.39, -16.12], ["Al", -14.52, 4.28, -8.72], ["Al", -16.62, -2.1, -20.03], ["Al", -16.53, -4.27, -18.54], ["Al", -16.55, -4.3, -16.01], ["Al", -14.52, -4.21, -20.24], ["Ca", -12.48, -8.52, -11.58], ["Ca", -10.38, -6.35, -17.27], ["Ca", -8.31, -8.47, -11.59], ["Ca", -6.26, -6.29, -17.33], ["Ca", -2.11, -6.36, -17.36], ["Ca", -14.54, -2.06, -17.26], ["Ca", -14.53, 2.12, -17.32], ["Ca", -12.47, -4.25, -11.51], ["Ca", -8.29, -4.28, -11.54], ["Ca", -6.26, -2.05, -17.29], ["Ca", -6.22, 2.11, -17.31], ["Ca", -4.14, -4.24, -11.6], ["Ca", -2.04, -2.13, -17.24], ["Ca", -0.03, -4.29, -11.58], ["Ca", -14.56, -2.18, -5.84], ["Ca", -12.45, -0.01, -11.49], ["Ca", -10.36, -2.09, -5.8], ["Ca", -6.21, -2.16, -5.77], ["Ca", -4.16, 0.01, -11.58], ["Ca", -16.6, 0.04, -11.56], ["Ca", -14.58, 2.07, -5.81], ["Ca", -12.52, 0.04, -0.06], ["Ca", -10.42, 2.13, -5.76], ["Ca", -8.32, 4.26, -11.55], ["Ca", -4.18, 4.28, -11.52], ["Ca", -4.09, -12.61, -11.5], ["Ca", -2.06, 2.14, -5.87], ["Ca", 0.0, 4.24, -11.51]]}, "notes_on_the_results": {"doubts": ["In r²SCAN, PBEsol and LDA a higher range of η moves the value by over 20%.", "A cell changed its shape by 4%, which a film's surroundings might not allow."]}, "run_times": ["relaxations with the learned potential PET-MAD, and not DFT, 4 runs (188 to 200 atoms): 28 to 40 s each on 4 vCPUs (AMD EPYC, Intel Xeon).", "PBEsol relaxation, in VASP, 4 runs (188 to 200 atoms): 909 to 1,483 s each on 32 vCPUs (AMD EPYC).", "r²SCAN single point with optical matrix elements, in VASP, 6 runs (188 to 200 atoms): 882 to 2,258 s each on 32 vCPUs (AMD EPYC, Intel Xeon).", "PBEsol single point with optical matrix elements, in VASP, 6 runs (188 to 200 atoms): 689 to 2,071 s each on 32 vCPUs (AMD EPYC, Intel Xeon).", "LDA single point with optical matrix elements, in VASP, 6 runs (188 to 200 atoms): 813 to 1,276 s each on 32 vCPUs (AMD EPYC)."]}